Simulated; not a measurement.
{"subject": "Segregation of Ru in place of Si to the coincidence interface of tetragonal WSi2(110) with Si-terminated 3C-SiC(111)", "series": ["Guests in place of Si at the coincidence interface of tetragonal WSi2(110) with Si-terminated 3C-SiC(111), in which the guest changes", "Ru in place of Si at the interfaces of WSi2 (C11b), in which the other material or the faces that meet changes"], "method": "Plane-wave PAW r²SCAN, at a cutoff of 450 eV, with no spin–orbit coupling, zero-point energy or entropy. The periodic cell has 144 sites and one guest for every 0.71 nm² of the interface, 9.0 Å from its images. Its size is fixed, and its second interface, whose atoms are held, is 13.6 Å away across the WSi2. The learned potential PET-MAD proposed forms at the interface from 63 starts. r²SCAN relaxed 7 of those forms, mostly the likeliest to be lowest. The perfect crystal, in a cell of 81 sites, was searched likewise. Throughout, the perfect crystal included, the guest replaces one Si atom. It may prefer another sort of site, which isn't compared here. A guest beside a vacancy wasn't tried, and a large one may lie lower there. Nor was it tried on the sites of the SiC or inside that, where it may lie lower. Relaxations ran to 0.015 eV/Å, looser than the program's default, on 6 k-points with a Gaussian smearing of 0.25 eV. Each energy is a single point on 35 k-points, at a smearing of 0.15 eV, with a search for lower electronic states, extrapolated to no smearing. In those the program solves a few k-points and interpolates to the rest, which isn't its default, and the search's trials take a coarser mesh. The other cells' meshes are about as dense. The other methods are such single points on r²SCAN's lowest structures, scaled to their own volume of WSi2: PBEsol (390 eV, lengths × 0.9988) and RPBE (390 eV, lengths × 1.011). Neighbours are an element's atoms up to 1.25 times as far as its nearest. A segregation energy is a form's energy less that of the guest's lowest form in the perfect crystal, so a negative one means that the interface binds it. The perfect crystal's lowest form was also relaxed in r²SCAN in a cell of 432 sites. That changes its lowest energy by -0.05 eV in r²SCAN, -0.03 eV in PBEsol and -0.04 eV in RPBE, and the segregation energies count from there. Whether the guest would dissolve or precipitate isn't tested.", "known_errors": "In our tests on 6 cases at interfaces, twice the area moved the lowest segregation energy by 0.04 eV on average (8% of the mean size, and at most 0.11 eV), and the change in the work of separation by 0.07 eV on average (8% of the mean size, and at most 0.18 eV). Harder searches on other potentials found a form over 0.05 eV lower, in the bulk or at the interface, in none of 20 random cases, and on the faces in 4 of 20. None of those tests had a compound wire or SiO2. In MoSi2 and WSi2 a defect's energy can converge slowly with the cell's size. So a weak binding's sign may differ at a lower coverage. ", "lab_check": "Too few measurements could be compared to pass or fail our segregation energies at interfaces. Against the only one, a loosely measured enthalpy at Al's interface with Al₂O₃, r²SCAN bound the guest too weakly, by 57% of the measured size.", "clean_interface": {"method": "r²SCAN", "surface_cells_of_wire_and_partner": [4, 9], "angle_between_their_shortest_lattice_vectors_deg": 0.2, "wire_strain_percent": 0, "partner_principal_strains_percent": [-1.7, -2.5], "wire_thickness_A": 13.6, "partner_thickness_A": 10.5, "wire_atoms_in_a_full_layer": 12, "wire_atoms_added_at_the_interface": 0, "wires_outer_layers": [{"atoms": 12, "spacing_from_the_partners_first_layer_A": 2.44}], "pairs_across_the_interface": {"Si-C": {"shortest_A": 3.12}, "Si-Si": {"shortest_A": 2.34, "within_2.66_A": {"pairs_per_nm2": 2.8, "mean_A": 2.35}}, "W-C": {"shortest_A": 3.35}, "W-Si": {"shortest_A": 2.52, "within_3.28_A": {"pairs_per_nm2": 9.9, "mean_A": 2.79}}}, "work_of_separation_J_m2": 3.45, "work_of_parting_one_layer_within_the_wire_J_m2": 3.96, "found_by": "learned potentials' searches over translations and the number of the wire's formula units, with the lowest forms relaxed in r²SCAN. The orientation and termination were chosen, and the interface was kept sharp."}, "in_the_perfect_crystal": [{"form": "in place of Si", "r²SCAN": {"site_without_the_guest": {"neighbours": "9 Si at a mean 2.88 Å and 5 W at a mean 2.61 Å", "Voronoi_volume_A3": 13.4}, "guest_to_neighbours_A": {"W": [2.51, 2.72, 2.72, 2.73, 2.73], "Si": [2.53, 2.53, 2.53, 2.53, 2.67]}, "guest_Voronoi_volume_A3": 13.4, "largest_move_of_the_host_A": 0.07, "guest_Bader_charge_e": -0.52, "guest_Hirshfeld_moment_muB": 0.0}, "PBEsol": {"guest_Hirshfeld_moment_muB": 0.0}, "RPBE": {"guest_Hirshfeld_moment_muB": 0.0}}], "at_the_interface": [{"form": "in place of Si, 1.0 Å from the plane (the roomiest site)", "such_places_per_nm2": 1.41, "r²SCAN": {"site_without_the_guest": {"neighbours": "5 Si at a mean 2.61 Å and 4 W at a mean 2.68 Å", "Voronoi_volume_A3": 14.8}, "guest_to_neighbours_A": {"Si": [2.34, 2.65, 2.66, 2.66, 2.85], "W": [2.47, 2.61, 2.61, 2.95]}, "guest_Voronoi_volume_A3": 14.8, "largest_move_of_the_host_A": 0.1, "guest_Bader_charge_e": -0.74, "guest_Hirshfeld_moment_muB": 0.0, "segregation_energy_eV": -3.28}, "PBEsol": {"guest_Hirshfeld_moment_muB": 0.0}, "RPBE": {"guest_Hirshfeld_moment_muB": 0.0}}, {"form": "in place of Si, 1.2 Å from the plane", "such_places_per_nm2": 2.82, "r²SCAN": {"site_without_the_guest": {"neighbours": "8 Si at a mean 2.82 Å, 4 W at a mean 2.62 Å and 1 C at a mean 3.15 Å", "Voronoi_volume_A3": 14.3}, "guest_off_that_site_A": 0.39, "guest_to_neighbours_A": {"Si": [2.56, 2.58, 2.62, 2.62, 2.68, 2.85], "W": [2.56, 2.64, 2.74, 2.98], "C": [3.04, 3.57, 3.6]}, "guest_Voronoi_volume_A3": 14.6, "largest_move_of_the_host_A": 0.2, "guest_Bader_charge_e": -0.51, "guest_Hirshfeld_moment_muB": 0.0, "segregation_energy_eV": -2.68}}, {"form": "in place of Si, 1.2 Å from the plane", "such_places_per_nm2": 1.41, "r²SCAN": {"site_without_the_guest": {"neighbours": "8 Si at a mean 2.83 Å, 4 W at a mean 2.61 Å and 1 C at a mean 3.12 Å", "Voronoi_volume_A3": 14.3}, "guest_off_that_site_A": 0.44, "guest_to_neighbours_A": {"Si": [2.53, 2.54, 2.59, 2.66, 2.66, 3.03], "W": [2.61, 2.71, 2.71, 2.96], "C": [2.85]}, "guest_Voronoi_volume_A3": 14.6, "largest_move_of_the_host_A": 0.16, "guest_Bader_charge_e": -0.53, "guest_Hirshfeld_moment_muB": 0.0, "segregation_energy_eV": -2.54}}, {"form": "in place of Si, 1.2 Å from the plane", "such_places_per_nm2": 1.41, "r²SCAN": {"site_without_the_guest": {"neighbours": "4 W at a mean 2.62 Å, 8 Si at a mean 2.83 Å and 3 C at a mean 3.60 Å", "Voronoi_volume_A3": 14.5}, "guest_off_that_site_A": 0.44, "guest_to_neighbours_A": {"W": [2.51, 2.76, 2.76, 3.04], "Si": [2.53, 2.53, 2.65, 2.66, 2.66, 3.05], "C": [2.94, 3.54, 3.54]}, "guest_Voronoi_volume_A3": 14.8, "largest_move_of_the_host_A": 0.18, "guest_Bader_charge_e": -0.59, "guest_Hirshfeld_moment_muB": 0.0, "segregation_energy_eV": -2.47}}, {"form": "in place of Si, 1.2 Å from the plane", "such_places_per_nm2": 2.82, "r²SCAN": {"site_without_the_guest": {"neighbours": "7 Si at a mean 2.77 Å, 4 W at a mean 2.62 Å and 3 C at a mean 3.60 Å", "Voronoi_volume_A3": 14.4}, "guest_off_that_site_A": 0.4, "guest_to_neighbours_A": {"Si": [2.52, 2.58, 2.61, 2.63, 2.69, 2.91], "W": [2.62, 2.63, 2.71, 2.99], "C": [2.95, 3.59, 3.61]}, "guest_Voronoi_volume_A3": 14.6, "largest_move_of_the_host_A": 0.16, "guest_Bader_charge_e": -0.53, "guest_Hirshfeld_moment_muB": 0.0, "segregation_energy_eV": -2.46}}, {"form": "in place of Si, 1.0 Å from the plane", "such_places_per_nm2": 1.41, "r²SCAN": {"site_without_the_guest": {"neighbours": "5 Si at a mean 2.60 Å and 4 W at a mean 2.66 Å", "Voronoi_volume_A3": 14.5}, "guest_to_neighbours_A": {"Si": [2.32, 2.66, 2.66, 2.66, 2.75], "W": [2.46, 2.58, 2.58, 2.87]}, "guest_Voronoi_volume_A3": 14.3, "largest_move_of_the_host_A": 0.1, "guest_Bader_charge_e": -0.75, "guest_Hirshfeld_moment_muB": 0.0, "segregation_energy_eV": -2.4}}, {"form": "in place of Si, 3.5 Å from the plane (the tightest site)", "such_places_per_nm2": 1.41, "r²SCAN": {"site_without_the_guest": {"neighbours": "5 W at a mean 2.59 Å and 9 Si at a mean 2.88 Å", "Voronoi_volume_A3": 13.2}, "guest_to_neighbours_A": {"W": [2.44, 2.52, 2.7, 2.7, 2.7], "Si": [2.58, 2.6, 2.6, 2.66, 2.76, 3.18, 3.19, 3.2, 3.21]}, "guest_Voronoi_volume_A3": 13.5, "largest_move_of_the_host_A": 0.1, "guest_Bader_charge_e": -0.44, "guest_Hirshfeld_moment_muB": 0.0, "segregation_energy_eV": -0.31}}], "lowest_form": {"segregation_energy_eV": {"r²SCAN": -3.28, "PBEsol": -2.94, "RPBE": -2.77}, "agreement": "The methods agree on the sign. In r²SCAN, PBEsol and RPBE the interface binds the guest. They span 0.51 eV, or 16% of the largest."}, "cohesion": {"method": "The cell is parted between its two materials by 13 Å of vacuum, with a dipole correction, and relaxed. The change in the work of separation is the guest's energy on the faces less that in its lowest form at the interface (Rice and Wang's measure), so a positive one strengthens it and a negative one embrittles it. This is ideal brittle parting, with no plasticity, and it matters only as far as the guest gathers there. r²SCAN relaxed 4 of the potential's forms on the faces. The two materials stay joined at the cell's second interface.", "lab_check": "This sort missed its lab check, of the sign of a guest's effect on adhesion. With the guest in the lowest form that counted on either face, r²SCAN (in some cases r²SCAN+rVV10) had the right sign in 12 of 13 cases where it lowers a measured adhesion, and in 6 of 11 where it raises one (3 of 11 before we found values on oxides' faces unsound, and stopped counting them). With the guest kept on the wire's face those were 9 of 13 and 9 of 11. Most of the measurements are loose, and a bare face can be far more reactive than a real one.", "doubts": ["Some of these results are doubtful; see the notes after them."], "with_the_guest_on_the_face_of_the_wire": {"form": "in place of Si, 0.2 Å beyond the outermost plane of the face of WSi2", "r²SCAN": {"site_without_the_guest": {"neighbours": "4 Si at a mean 2.62 Å and 4 W at a mean 2.62 Å"}, "guest_to_neighbours_A": {"Si": [2.57, 2.65, 2.65, 2.76], "W": [2.57, 2.58, 2.58, 2.8]}, "largest_move_of_the_host_A": 0.08, "guest_Bader_charge_e": -0.39, "guest_Hirshfeld_moment_muB": 0.12, "change_in_work_function_eV": 0.35, "segregation_energy_eV": -3.51}, "PBEsol": {"guest_Hirshfeld_moment_muB": 0.0}, "RPBE": {"guest_Hirshfeld_moment_muB": 0.0}, "change_in_work_of_separation_eV_per_guest": {"r²SCAN": -0.24, "PBEsol": -0.33, "RPBE": -0.43}, "at_this_coverage": {"r²SCAN": {"J_m2": -0.05, "percent_of_the_clean_work": -1.6}}, "agreement": "The methods agree on the sign. In r²SCAN, PBEsol and RPBE it lowers the work of separation of the interface. They span 0.19 eV, or 44% of the largest."}, "with_the_guest_on_the_face_of_the_other_material": {"form": "1.5 Å beyond the outermost plane of the face of SiC, with one Si site left empty on the other face", "r²SCAN": {"site_without_the_guest": {"neighbours": "4 Si at a mean 2.62 Å and 4 W at a mean 2.62 Å"}, "guest_to_neighbours_A": {"Si": [2.3, 2.3, 2.31], "C": [2.32]}, "largest_move_of_the_host_A": 0.16, "guest_Bader_charge_e": -0.95, "guest_Hirshfeld_moment_muB": 0.59, "change_in_work_function_eV": -0.66, "segregation_energy_eV": -1.9}, "PBEsol": {"guest_Hirshfeld_moment_muB": 0.67}, "RPBE": {"guest_Hirshfeld_moment_muB": 0.5}, "change_in_work_of_separation_eV_per_guest": {"r²SCAN": 1.38, "PBEsol": 1.51}, "at_this_coverage": {"r²SCAN": {"J_m2": 0.31, "percent_of_the_clean_work": 9.0}}}, "notes_on_the_results": {"doubts": ["In r²SCAN, PBEsol and RPBE, on the faces, the cell without the guest is magnetic, and the guest can change its moments."]}}, "structure": {"about": "The lowest form at the interface, relaxed in r²SCAN, in Å, from the guest outwards. The interface is normal to z.", "cell": [[9.029, 0.0, 0.0], [4.459, 7.851, 0.0], [-0.456, -0.265, 24.148]], "atoms": "Ru 0.00 0.00 0.00; Si 0.04 0.03 2.34; W -2.12 -1.24 -0.29; W 2.28 -1.25 -0.28; W 0.03 2.60 -0.28; Si 2.27 1.32 -0.38; Si 0.08 -2.63 -0.38; Si -2.24 1.37 -0.38; Si -1.07 -0.62 -2.56; W 1.16 0.68 -2.62; C -1.46 -0.85 2.96; Si 1.19 -1.92 -2.56; Si -1.08 1.98 -2.56; C 0.03 1.76 2.98; C 1.55 -0.85 2.98; Si -2.93 -0.03 2.18; Si -1.48 -2.54 2.18; Si 1.43 2.64 2.16; Si 3.00 -0.06 2.16; Si -1.39 2.66 2.20; Si 1.63 -2.52 2.20; W -1.08 -3.24 -2.60; W -3.35 0.66 -2.60; Si 3.42 -0.64 -2.52; Si 1.14 3.29 -2.52; C -2.95 1.77 2.73; C 0.08 -3.44 2.73; C 3.01 1.75 2.71; Si -2.14 -3.92 -0.28; Si -4.46 0.08 -0.28; Si -3.31 -1.93 -2.53; Si 3.40 1.98 -2.61; Si 0.05 0.03 -4.85; Si -1.46 -0.85 4.81; Si 0.03 1.77 4.82; Si 1.56 -0.85 4.82; Si -4.45 -2.59 -0.11; W 4.54 2.64 -0.49; C -4.47 -0.85 2.84; C -2.94 -3.47 2.84; W -2.21 -1.29 -4.84; Si -2.23 1.33 -4.84; Si 0.05 -2.59 -4.84; W 0.02 2.65 -4.83; W 2.31 -1.29 -4.83; Si 2.28 1.33 -4.85; Si -4.45 -2.59 2.25; Si 4.54 2.64 2.04; C -1.48 0.90 5.40; C 0.05 -1.74 5.40; C 1.56 0.91 5.40; Si -2.96 1.77 4.68; Si 0.07 -3.45 4.68; Si 3.03 1.76 4.64; C -2.98 -1.73 5.38; C 0.01 3.52 5.42; C 3.07 -1.73 5.42; Si -4.47 -0.85 4.73; Si -2.95 -3.47 4.73; Si 2.27 3.95 -4.84; Si 4.56 0.02 -4.84; W -5.56 -3.23 -2.51; C 3.03 3.50 5.31; C 4.54 0.91 5.31; Si -4.46 -2.60 -4.81; Si 5.68 3.31 -2.59; W 4.54 2.64 -4.84; Si -1.09 -0.63 -7.10; W 1.17 0.68 -7.09; C -5.94 -3.46 2.88; Si -1.09 1.99 -7.11; Si 1.19 -1.93 -7.11; Si -1.48 0.90 7.27; Si 0.05 -1.73 7.27; Si 1.55 0.90 7.26; Si -6.73 -3.92 -0.26; W -3.35 0.68 -7.09; W -1.06 -3.25 -7.09; C 0.05 0.03 7.88; Si 1.14 3.29 -7.10; Si 3.43 -0.63 -7.10; Si -2.98 -1.73 7.25; Si -3.32 -1.93 -7.10; Si 0.00 3.52 7.30; Si 3.06 -1.74 7.30; Si 3.42 1.99 -7.11; Si -5.95 -3.46 4.76; C -2.99 0.02 7.84; C -1.46 -2.61 7.84; C 1.52 2.65 7.88; C 3.05 0.01 7.88; C -1.49 2.63 7.96; C 1.55 -2.60 7.96; Si 3.03 3.51 7.21; Si 4.54 0.90 7.21; C 6.03 3.51 5.35; Si 6.80 3.96 -4.83; Si 0.05 0.03 -9.43; C 4.53 2.64 7.87; C -4.45 -2.59 7.97; W -5.58 -3.25 -7.06; Si 5.65 3.29 -7.11; W -2.20 -1.28 -9.31; W 0.02 2.64 -9.32; W 2.31 -1.29 -9.32; Si -2.23 1.30 -9.38; Si 0.03 -2.59 -9.38; Si 0.07 0.04 9.77; Si 2.28 1.33 -9.43; Si 6.04 3.51 7.27; Si -2.98 0.02 9.71; Si -1.46 -2.60 9.71; Si 1.54 2.65 9.76; Si 3.07 0.02 9.76; Si -1.50 2.64 9.89; Si 1.55 -2.61 9.89; C -1.45 -0.85 10.25; Si 2.29 3.94 -9.40; Si 4.56 0.04 -9.40; Si -4.45 -2.59 -9.32; C 0.06 1.76 10.51; C 1.56 -0.81 10.51; W 4.53 2.64 -9.34; C 3.02 1.76 10.32; C -3.04 1.71 10.45; C -0.02 -3.49 10.45; Si 4.52 2.63 9.76; Si -4.46 -2.60 9.87; C -4.44 -0.81 10.46; C -2.90 -3.47 10.46; W 1.17 0.68 -11.60; Si -1.13 1.98 -11.57; Si 1.16 -1.96 -11.57; Si -1.06 -0.62 -12.02; W -3.34 0.66 -11.63; W -1.07 -3.23 -11.63; Si -3.30 -1.92 -11.53; Si 6.78 3.95 -9.31; Si 1.11 3.30 -11.67; Si 3.42 -0.67 -11.67; C -5.97 -3.48 10.46; Si 3.43 1.99 -11.95; W -5.57 -3.24 -11.46; Si 5.67 3.30 -11.57"}, "run_times": ["relaxations with the learned potential PET-MAD, which propose the guest's sites, 3 runs (81 to 144 atoms): 49 to 282 s each on 16 vCPUs (AMD EPYC, Intel Xeon).", "r²SCAN relaxation, 19 runs (81 to 144 atoms): 44 to 1,371 s each on 8 vCPUs (AMD EPYC, AMD EPYC 9755, Intel Xeon, Intel Xeon 6975P-C).", "r²SCAN single point, with a search for lower electronic states, in the DFT code, 4 runs (81 atoms): 245 to 402 s each on 8 vCPUs (AMD EPYC, Intel Xeon).", "PBEsol stresses of the perfect crystal, for its lattice, in the DFT code (3 atoms): 22 s on 16 vCPUs (AMD EPYC).", "PBEsol single point, with a search for lower electronic states, in the DFT code, 4 runs (81 atoms): 102 to 332 s each on 8 vCPUs (AMD EPYC, Intel Xeon).", "RPBE stresses of the perfect crystal, for its lattice, in the DFT code (3 atoms): 25 s on 16 vCPUs (AMD EPYC).", "RPBE single point, with a search for lower electronic states, in the DFT code, 4 runs (81 atoms): 133 to 335 s each on 8 vCPUs (AMD EPYC, Intel Xeon, Intel Xeon Platinum 8259CL).", "r²SCAN single point, with a search for lower electronic states, in the DFT code, 7 runs (144 atoms): 320 to 863 s each on 16 vCPUs (AMD EPYC, Intel Xeon, Intel Xeon 6975P-C).", "r²SCAN single point, with a search for lower electronic states, in the DFT code, 6 runs (144 to 432 atoms): 30 to 141 s each on one H100.", "PBEsol single point, with a search for lower electronic states, in the DFT code, 5 runs (144 to 432 atoms): 25 to 51 s each on one H100.", "PBEsol single point, with a search for lower electronic states, in the DFT code, 2 runs (144 atoms): 262 to 587 s each on 16 vCPUs (Intel Xeon).", "RPBE single point, with a search for lower electronic states, in the DFT code, 5 runs (144 to 432 atoms): 25 to 54 s each on one H100.", "RPBE single point, with a search for lower electronic states, in the DFT code, 2 runs (144 atoms): 203 to 920 s each on 16 vCPUs (AMD EPYC, AMD EPYC 9755).", "r²SCAN single point, with a search for lower electronic states, in the DFT code, in which at least one calculation stopped for want of memory: 202 s on 16 vCPUs (AMD EPYC).", "r²SCAN single point, with a search for lower electronic states, in the DFT code (144 atoms): 2,082 s on 32 vCPUs (Intel Xeon).", "r²SCAN relaxation (432 atoms): 22 s on one H100."]}